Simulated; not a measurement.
{"formula": "YZnAsO", "space_group": "P4/nmm", "property": "point defect", "of": {"defect": "O on As's site"}, "method": {"name": "r²SCAN supercell at one k-point, searched from several starting structures in PBEsol, corrected for its size, and set against HSE06's band edges", "program": "VASP 6.6.1, with our DFT code for the band edges and the permittivity, and pydefect 0.10.1 for the correction", "known_error": "This sort of defect wasn't checked systematically, but donors' levels deeper than 0.1 eV were 0.4 eV from measured ones on average, and anion vacancies' 0.6 eV; formation energies were 0.5 eV off for Schottky and Frenkel pairs, nearly all in halides, and a like calculation of neutral oxygen vacancies was 0.8 eV off."}, "notes": ["Charges from +1 to −1 were calculated, in a supercell of 64 atoms whose images lie 11.1 Å apart. There, at one mean-value k-point, away from Γ, VASP relaxed eleven defect structures with PBEsol, and then, with r²SCAN, the best at each charge that the defect held. A relaxation stops, often at its first step in the second functional, once it is predicted to gain under 4 meV more in the first or 8 meV in the second, and that gain is counted. One that runs out of steps may have up to 50 meV left. The size correction (after Kumagai and Oba) uses a static permittivity of 18 to 29 by axis.", "Aligned by the mean electrostatic potential, HSE06's valence-band top lies 0.22 eV below r²SCAN's, and its conduction-band bottom 0.03 eV below r²SCAN's, whose gap is 1.60 eV with the supercell's settings. Unless it is said below, a deep level stays put while those edges move, so its depth changes by that edge's shift.", "O₂ is taken as no richer than at 1000 K and 1 bar, and all else is at 0 K.", "Only the nearest neighbours are listed, so longer bonds may be left out.", "The remaining notes are on the crystal's structure and ground state.", "The gap in r²SCAN is typically 20 to 30% too narrow, by our tests."], "structure": {"origin_choice": 2, "cell": {"a": 3.938, "c": 8.88}, "sites": [["Y", "2c", 0.25, 0.25, 0.3783], ["Zn", "2a", 0.75, 0.25, 0], ["As", "2c", 0.25, 0.25, 0.8197], ["O", "2b", 0.75, 0.25, 0.5]], "relaxed_in": "r²SCAN", "starting_structure": "a calculated one from the Materials Project"}, "values": {"host_band_gap_eV": 1.79, "stable_charges": [1, -1], "transition_levels": [{"charges": "+1/-1", "above_valence_band_eV": 0.67, "below_conduction_band_eV": 1.13}], "formation_energy_with_fermi_level_at_valence_band_top_eV": {"+1": 1.84, "0": 2.99, "-1": 3.17}, "formation_energy_with_fermi_level_in_mid_gap_eV": 2.27, "growth_for_these_energies": {"favours_the_defect": "most", "chemical_potentials_from_elements_at_0_K_eV": {"O": -4.17, "As": -0.55}, "in_equilibrium_with": ["elemental Zn", "solid Y₂O₃ from the Materials Project", "solid Zn₃As₂ from the Materials Project"]}, "opposite_growth": {"chemical_potentials_from_elements_at_0_K_eV": {"O": -4.29, "As": -0.22}, "in_equilibrium_with": ["solid YZn₃As₃ (structure by analogy)", "solid YAs from the Materials Project", "solid ZnAs₂ from the Materials Project"], "adds_to_formation_energy_eV": 0.44}, "capture_of_a_carrier": {"charge_before": 0, "captures": "hole", "zero_phonon_line_eV": 1.15, "relaxation_energy_eV": 0.93, "mean_phonon_energy_meV": null, "huang_rhys_factor": null, "classical_barrier_to_nonradiative_capture_eV": null, "emission_peak_if_radiative_eV": null, "emission_width_at_300_K_eV": null}}, "ground_state": {"method": "r²SCAN", "program": "our DFT code", "energy_above_hull_meV_per_atom": 0, "magnetic_order": "none"}, "notes_on_the_results": {"notes": ["The level (+1/−1) takes more than one electron at once (negative U), and there the charge 0 lies 0.48 eV higher.", "At a charge of +1, it has 4 Zn at 2.10 Å, where As had 4 Zn at 2.54 Å and 4 Y at 3.29 Å (of which 4 Y are now 3.84 Å away), and lies 0.8 Å off the site. At a charge of −1, it has 1 Zn at 1.94 Å and 2 Y at 2.24 Å, where As had 4 Zn at 2.54 Å and 4 Y at 3.29 Å (of which 2 Y are now 4.03 Å away and 3 Zn are now 3.21 to 3.61 Å away), and lies 1.4 Å off the site.", "At a charge of 0 the defect can capture a hole from the valence-band top, which frees 1.15 eV. The atoms then rearrange, by 10.2 amu^½ Å in mass-weighted distance, and give 0.93 eV to phonons, so the emission peaks at 0.22 eV. Of that relaxation, 0.09 eV is the correction for the cell's size, mostly for the ions' polarisation beyond it. The motion and its forces are only those within the cell. An atom moves by 1.5 Å or more, so that distance is too long if a like site lies nearer. By the forces that set off that motion, the phonons' mean energy is 11 meV, and so the Huang–Rhys factor is 83. That makes the band 0.24 eV wide at half its height in the cold, and 0.52 eV at 300 K. The two states' parabolas cross 0.01 eV up, which is the classical barrier to capture without light. Any error in HSE06's gap passes into these energies. This capture is at the level (+1/0), 1.15 eV above the valence-band top and 0.65 eV below the conduction-band bottom. That isn't among the levels above, since the state at a charge of 0 misses being stable by 0.48 eV where it comes nearest. In that state, with one unpaired electron and 65% of the atoms' spin on one O, three Zn and three As, it has 1 Zn at 1.93 Å and 2 Y at 2.29 Å, where As had 4 Zn at 2.54 Å and 4 Y at 3.29 Å (of which 2 Y are now 4.02 Å away and 3 Zn are now 3.15 to 3.67 Å away), and lies 1.3 Å off the site. One pair of parabolas doesn't describe so long a move, so the phonons' energy, the Huang–Rhys factor and the barrier can't be trusted. By these energies so much of what the capture frees goes to phonons that it would hardly give light, so its peak and width are only for information. In our tests in GaN, this method's emission peaks were 0.15 to 0.9 eV too low."]}, "run_times": {"this_property": ["Our DFT code, r²SCAN single point (8 atoms, 64 k-points): 6 s on 4 vCPUs (AMD EPYC).", "Our DFT code, HSE06 single point with band energies (8 atoms, 64 k-points, bands at 1 k-point): 26 s on 16 vCPUs (AMD EPYC).", "Our DFT code, r²SCAN single point with band energies (8 atoms, 128 k-points, bands at 4 k-points): 5 s on 4 vCPUs (AMD EPYC).", "Our DFT code, r²SCAN DFPT Γ-point phonons, permittivity and Born charges with their ground state (8 atoms, 100 k-points, 500-point k-mesh for the density and further k-points of its own for the field's response): 59 s on 16 vCPUs (AMD EPYC).", "pydefect, finite-size charge corrections, 12 runs: 2 to 4 s each on 4 vCPUs, summing to 29 s.", "Its runs, timed or not, include those on the perfect crystal, and any on an element, but not those behind its hull of competing phases."]}}